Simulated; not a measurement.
{"formula": "BaCrTeO6", "space_group": "C2", "property": "altermagnetism and spin splitting", "method": {"name": "r²SCAN", "program": "dft", "known_error": "Its classing of a given order agreed with a second analysis for all 137 antiferromagnets in our tests, so it is as sure as the calculated order and structure."}, "notes": ["These values belong to the calculated collinear order, which may well not be the real one, and another order would have others.", "In the calculated order, spins are opposed in half of the Cr–Cr pairs at 5.12 Å and in all at 5.22 Å. The real crystal's pattern can be another.", "The values leave out spin–orbit coupling.", "The remaining notes are on the crystal's structure and ground state.", "r²SCAN can choose the wrong magnetic order, or give one to a crystal that really has none."], "caution": "The crystal's structure or ground state is in some doubt; see the notes after the results.", "values": {"is_altermagnet": false, "largest_spin_moment_within_a_sphere_μB": 1.64}, "structure": {"cell": {"a": 5.215, "b": 8.814, "c": 5.781, "beta": 91.28}, "sites": [["Ba", "2a", 0, 0, 0], ["Cr", "2b", 0, 0.6728, 0.5], ["Te", "2b", 0, 0.3308, 0.5], ["O", "4c", 0.1094, 0.4986, 0.6883], ["O", "4c", 0.1949, 0.1919, 0.6893], ["O", "4c", 0.1955, 0.7982, 0.6893]], "relaxed_in": "r²SCAN", "starting_structure": "a calculated one from the Alexandria database"}, "ground_state": {"method": "r²SCAN", "program": "dft", "energy_above_hull_meV_per_atom": 30, "magnetic_order": "antiferromagnetic"}, "notes_on_the_results": {"notes": ["It isn't an altermagnet, since a translation takes one spin's atoms to the other's, which makes the two spins' bands the same at every k-point. None of the orders that were searched is one.", "The remaining notes are on the crystal's structure and ground state.", "Without a U, the gap in r²SCAN of a compound with moments on an open d shell can be several times too narrow."]}}